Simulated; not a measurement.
{"formula": "La3AgGeS7", "space_group": "P6_3", "property": "refractive index and optical absorption", "method": {"name": "r²SCAN by independent particles, moved to HSE06's gap, without excitons, local fields, phonons or spin–orbit coupling", "program": "dft", "known_error": "In our tests on 54 crystals with direct gaps over 1.2 eV, it missed the refractive index measured below the gap by 3% on average, while Abbe numbers were about a quarter too high, and absorption near the edge was often only half the measured."}, "notes": ["r²SCAN misplaces the f levels of La, so the transitions from or to them are unreliable.", "The onsets share the error of HSE06's gap. In our tests on 80 compounds of Cu or Ag, HSE06 missed the measured gap by 0.35 eV on average, and was usually too narrow.", "Coordinates of k are in the reciprocal axes of the conventional cell.", "The remaining notes are on the crystal's structure and ground state.", "r²SCAN puts Cu's and Ag's filled d levels too high, so such a compound's gap is typically 0.6 to 1.1 eV too narrow, and can close."], "structure": {"cell": {"a": 10.502, "c": 5.877}, "sites": [["Ag", "2a", 0, 0, 0], ["La", "6c", 0.1238, 0.359, 0.0424], ["Ge", "2b", "1/3", "2/3", 0.6284], ["S", "2b", "1/3", "2/3", 0.2566], ["S", "6c", 0.0908, 0.2646, 0.5275], ["S", "6c", 0.1114, 0.5892, 0.7787]], "relaxed_in": "r²SCAN", "starting_structure": "a calculated one from the Materials Project"}, "values": {"refractive_index_at_long_wavelengths": 2.55, "electronic_permittivity": 6.53, "refractive_index_at_589_nm": 2.72, "refractive_index_at_589_nm_by_polarisation": {"across c": 2.73, "along c": 2.69}, "birefringence_at_long_wavelengths": 0.027, "birefringence_at_589_nm": 0.034, "abbe_number": 12, "onset_of_direct_absorption_at_1_per_μm_eV": 3.23, "onset_above_band_gap_eV": 0.41, "onset_of_direct_absorption_at_10_per_μm_eV": 3.63, "direct_absorption_at_589_nm_per_μm": 0, "efficiency_of_an_ideal_solar_cell_0.5_μm_thick_by_direct_absorption_percent": 2.8}, "ground_state": {"method": "r²SCAN", "program": "dft", "energy_above_hull_meV_per_atom": 0, "magnetic_order": "none"}, "notes_on_the_results": {"notes": ["Every transition is moved up by 0.57 eV, which makes the least direct gap 3.02 eV, as in HSE06. The band gap in HSE06 is 2.82 eV, and without phonons nothing is absorbed between the two.", "The transition across r²SCAN's least direct gap, at a point near k = (0, 0, 0.33), is forbidden or nearly so: its Kane energy 2|p|²/m is under 0.01 eV. The first transition at that point whose mean Kane energy is 1 eV or more lies 0.90 eV higher.", "Some polarisation reaches 1 per μm at 3.20 eV, and at 3.35 eV all of them do, a spread of 0.15 eV. By axis, it is first reached at 3.20 eV across c and 3.35 eV along c.", "Up to 10 eV, the mean ε₂, smoothed, has peaks of 8.6 at 4.3 eV and 9.7 at 6.7 eV.", "Sunlight (AM1.5G) offers 2.9 mA/cm² above the band gap of 2.82 eV, of which a film 500 nm thick on a mirror, with no reflection at its front, absorbs 1.2 by direct transitions. With only the radiative loss of a perfect absorber with that gap, a film's efficiency would be 2.8%."]}, "run_times": {"this_property": ["HSE06 single point with band energies (24 atoms, 36 k-points, bands at 4 k-points): 54 s on 32 vCPUs (AMD EPYC).", "r²SCAN single point with independent-particle optics, 2 runs (24 atoms, 45 k-points): 41 s (1 k-point for the optics, 113 empty bands) and 15 min (176 empty bands) on 4 vCPUs (AMD EPYC).", "Together these used 91 vCPU-minutes."]}}